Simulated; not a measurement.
{"material": "amorphous SiO₂/largely crystalline HfO₂ with an oxide layer of Ag, at 10.9×10¹⁴ cations/cm²", "family": "thinner and thicker dipole layers between amorphous silica and largely crystalline hafnia", "design": {"dopant": "Ag", "codopant": null, "share": 50, "cations": 12}, "added_cations_1e14_per_cm2": {"Ag": 10.88}, "method": "Learned potentials made this structure. NEP89 quenched the two films, and PET-MAD relaxed them, and then, with every mass set to 25 u, melted the middle of the stack at 5000 K, held it at 3200 K for 4.5 ps, cooled it to 1400 K in 9 ps and then to 100 K, and relaxed it. r²SCAN at 500 eV (PAW, Γ point, dipole correction) then relaxed it for up to 12 steps, towards 0.12 eV/Å. Atoms tagged 0 stayed where the potentials put them, and those tagged 2 moved as one body. The undoped stacks' and crystalline oxides' values were calculated beforehand in the DFT code, with the same PAW files. A threshold shift is the vacuum step of a blank, which is the same stack with a layer of HfO₂, less this stack's. The blank's layer has as many cations as this one. What HSE06 adds to the blank is taken from a blank with eight. No cell was tested for whether bonds still join the silica to the hafnia.", "check_against_measurements": "At this dose the method failed its check. With La, Al and Y, mean shifts from the blank were 0.37 V off, where predicting no shift gives 0.29, though the three came out in the measured order. From the stack with no layer, which wasn't the check's zero, they were 0.20 V off. The measured values were interpolated or scaled from other doses, and the other elements and quantities are unchecked at this one. No measured shift was compared for Ag.", "limits": "There is no silicon channel, gate metal or fixed charge, and the layer was put at the interface by hand. The potentials have no explicit long-range electrostatics. PET-MAD's energies favour large dipoles more than r²SCAN's do, so it probably exaggerates differences between layers. The slab's free faces can set its gap. The melt's height is fixed by an assumed volume for each oxide, which the added thickness mostly repeats.", "note": "This is one small glass. Its step scatters from glass to glass by 0.6 to 1.2 V, depending on the layer, so only the mean of many is a prediction. A state's shares are as the DFT code divides it among the atoms, and another division would give other shares.", "zero_of_the_shifts": "The blank only adds HfO₂ to HfO₂, which should shift nothing, yet its vacuum step lies 0.41 ± 0.05 V from that of the stack with no layer, for an unknown cause. So the zero of these shifts is unsure by about that much, and those from the blank were mostly more negative than the measured ones.", "threshold_shift_of_all_cells_V": {"mean": -1.134, "standard_error": 0.082, "cells": 111, "mean_from_the_stack_with_no_layer": -0.73}, "r2SCAN": {"vacuum_step_hafnia_less_silica_eV": -1.271, "slab_gap_eV": 1.922, "highest_filled_state_shares": {"Si": 0.01, "O": 0.46, "Hf": 0.02, "Ag": 0.52}, "lowest_empty_state_shares": {"Si": 0.01, "O": 0.38, "Hf": 0.04, "Ag": 0.56}, "threshold_shift_V": -0.234, "largest_force_left_eV_per_angstrom": 0.081, "dopants": {"Ag": {"effective_coordination_number": 2.57, "oxygen_bond_angstrom": 2.236, "share_of_its_oxygens_on_Si": 0.5, "share_of_its_oxygens_on_Hf": 0.55}}, "Si_O_Si_bridges": 43, "oxygens_on_one_Si": 10, "O_O_bonds": 0}, "structure_from_the_learned_potentials": {"cell_angstrom": [10.5, 10.5, 29.0], "elements": "Si O Si O O O O O O Si O O Si O O O Si O O O Si O O O Si O O O O O Si O Si Si Si Si Si Si O O O O O Si Si O O O Si O O Si O Si Si O O Si O Si O O O O Si O O O O O Si O O Hf O O O O O O O O Hf Hf O Hf O O Hf O O O O O O O O O Hf Hf Hf Hf Hf Hf Hf O Hf O O O O O Hf Hf Hf Hf O O O Hf O O O Hf O O O Hf O O O O O Hf Hf O O O O Hf O Hf O O Ag O Ag Ag O Ag Ag Ag Ag O Ag O O Ag Ag Ag Ag O", "tags": "001010011000010001111111000001010000111000110110110101100110010001101110211221221112112121212112221212111221111211212211222211222212122112121221111111111111111111", "positions_angstrom": [[4.132, 8.754, 5.713], [2.688, 8.373, 5.011], [9.666, 9.666, 11.683], [7.721, 10.191, 6.074], [10.416, 9.238, 13.12], [3.812, 10.216, 6.321], [1.936, 1.716, 5.832], [4.094, 3.102, 9.927], [4.714, 0.236, 12.859], [5.612, 3.394, 6.425], [0.353, 2.418, 7.921], [10.269, 0.332, 6.428], [8.254, 7.881, 8.249], [9.352, 2.978, 10.099], [8.756, 3.938, 7.684], [3.432, 5.638, 8.132], [9.342, 2.672, 8.515], [1.748, 2.536, 10.347], [2.329, 4.384, 12.384], [6.623, 3.26, 10.522], [7.498, 10.162, 16.777], [5.394, 5.47, 9.901], [8.199, 2.513, 12.582], [1.519, 6.35, 9.823], [0.407, 1.832, 6.383], [3.043, 1.366, 8.101], [9.001, 9.326, 8.231], [4.945, 4.82, 6.002], [0.233, 7.231, 5.333], [8.02, 6.707, 12.384], [9.237, 6.753, 5.771], [3.763, 7.654, 9.596], [8.638, 3.799, 6.057], [2.546, 6.866, 8.756], [3.883, 5.871, 6.576], [1.753, 7.31, 5.859], [1.18, 8.522, 12.238], [4.701, 6.776, 10.571], [3.464, 0.583, 10.529], [9.83, 2.774, 5.556], [2.514, 5.866, 5.681], [5.71, 3.415, 8.029], [0.191, 2.998, 12.355], [1.75, 2.946, 11.934], [7.04, 8.724, 5.855], [3.961, 6.376, 11.968], [0.296, 8.794, 10.855], [8.46, 1.379, 8.037], [5.484, 3.846, 9.58], [9.741, 0.72, 11.338], [4.424, 7.41, 6.601], [7.535, 7.703, 11.233], [5.634, 8.903, 5.051], [2.679, 5.897, 12.856], [9.444, 2.297, 11.596], [9.16, 6.843, 7.394], [8.917, 5.226, 5.344], [3.079, 1.89, 9.634], [8.063, 7.284, 9.734], [3.354, 1.25, 6.533], [6.888, 8.104, 7.377], [8.127, 9.196, 11.537], [7.098, 3.296, 5.76], [4.581, 2.198, 6.021], [8.854, 0.055, 7.187], [2.496, 1.706, 12.702], [2.479, 9.465, 12.381], [1.863, 7.658, 7.478], [5.901, 7.796, 11.126], [6.425, 0.924, 16.797], [3.286, 0.374, 12.136], [8.114, 7.74, 5.108], [9.147, 1.48, 23.934], [1.331, 1.387, 18.629], [8.14, 4.944, 20.378], [6.338, 1.478, 23.985], [9.148, 4.982, 23.932], [8.018, 8.502, 20.329], [1.408, 3.229, 22.173], [3.904, 8.478, 23.935], [1.469, 6.999, 12.638], [5.178, 5.752, 16.478], [9.577, 6.5, 19.858], [10.442, 10.227, 23.561], [7.99, 3.36, 18.241], [3.928, 3.135, 19.756], [3.898, 1.485, 23.93], [5.206, 8.759, 19.648], [7.776, 1.48, 22.462], [7.954, 1.565, 20.29], [3.939, 6.728, 21.976], [2.74, 10.278, 18.289], [9.154, 8.481, 23.935], [6.852, 8.689, 16.836], [7.849, 5.026, 15.971], [3.895, 4.982, 23.936], [6.337, 4.978, 23.986], [3.933, 3.236, 21.976], [3.546, 7.154, 15.975], [5.192, 6.729, 23.561], [6.873, 8.094, 18.762], [2.527, 4.98, 22.46], [9.401, 3.292, 19.832], [6.766, 5.074, 17.692], [4.025, 6.853, 19.839], [6.658, 3.229, 22.172], [10.445, 6.729, 23.557], [0.346, 6.756, 18.157], [0.02, 8.432, 19.964], [2.67, 1.507, 20.327], [0.011, 1.42, 20.155], [9.184, 3.228, 21.978], [1.458, 8.46, 18.313], [3.894, 10.228, 19.887], [7.775, 4.98, 22.461], [6.771, 1.812, 18.666], [9.187, 10.228, 21.977], [1.089, 4.98, 23.983], [4.525, 8.578, 15.234], [9.446, 10.15, 19.863], [1.088, 1.478, 23.989], [6.344, 8.481, 23.987], [6.662, 10.228, 22.169], [5.188, 3.23, 23.559], [0.048, 2.769, 17.974], [7.916, 10.312, 18.402], [6.663, 6.73, 22.175], [5.195, 10.228, 23.56], [1.412, 10.23, 22.173], [3.938, 10.226, 21.978], [0.161, 4.828, 19.997], [9.188, 6.731, 21.975], [1.75, 8.171, 16.276], [2.531, 8.48, 22.461], [2.524, 1.48, 22.462], [2.802, 2.833, 18.116], [3.233, 5.0, 20.197], [1.414, 6.731, 22.167], [8.162, 6.568, 18.302], [10.438, 3.228, 23.561], [5.544, 3.552, 18.581], [7.78, 8.48, 22.462], [1.095, 8.478, 23.984], [2.702, 8.464, 20.297], [9.449, 3.528, 16.23], [0.214, 10.216, 18.176], [3.752, 4.138, 16.648], [6.086, 1.678, 12.015], [5.792, 6.362, 19.061], [5.27, 0.378, 14.969], [8.369, 1.324, 14.272], [7.55, 4.751, 11.738], [5.276, 8.312, 13.297], [3.195, 7.185, 18.073], [10.435, 9.04, 15.556], [8.658, 10.358, 15.706], [3.024, 5.938, 14.429], [9.668, 6.362, 16.295], [10.081, 5.611, 10.212], [7.118, 6.434, 14.458], [1.367, 4.804, 17.901], [5.151, 1.319, 19.736]]}, "structure_after_r2SCAN": {"cell_angstrom": [10.5, 10.5, 29.0], "elements": "Si O Si O O O O O O Si O O Si O O O Si O O O Si O O O Si O O O O O Si O Si Si Si Si Si Si O O O O O Si Si O O O Si O O Si O Si Si O O Si O Si O O O O Si O O O O O Si O O Hf O O O O O O O O Hf Hf O Hf O O Hf O O O O O O O O O Hf Hf Hf Hf Hf Hf Hf O Hf O O O O O Hf Hf Hf Hf O O O Hf O O O Hf O O O Hf O O O O O Hf Hf O O O O Hf O Hf O O Ag O Ag Ag O Ag Ag Ag Ag O Ag O O Ag Ag Ag Ag O", "tags": "001010011000010001111111000001010000111000110110110101100110010001101110211221221112112121212112221212111221111211212211222211222212122112121221111111111111111111", "positions_angstrom": [[4.132, 8.754, 5.713], [2.688, 8.373, 5.011], [9.694, 9.621, 11.593], [7.721, 10.191, 6.074], [10.468, 9.208, 13.014], [3.812, 10.216, 6.321], [1.936, 1.716, 5.832], [4.07, 3.124, 9.918], [4.759, 0.127, 12.794], [5.612, 3.394, 6.425], [0.353, 2.418, 7.921], [10.269, 0.332, 6.428], [8.254, 7.881, 8.249], [9.367, 2.983, 10.099], [8.756, 3.938, 7.684], [3.432, 5.638, 8.132], [9.342, 2.672, 8.515], [1.738, 2.431, 10.328], [2.299, 4.32, 12.245], [6.614, 3.227, 10.516], [7.603, 9.862, 16.548], [5.431, 5.461, 9.843], [8.205, 2.457, 12.538], [1.507, 6.339, 9.809], [0.407, 1.832, 6.383], [3.043, 1.366, 8.101], [9.001, 9.326, 8.231], [4.945, 4.82, 6.002], [0.233, 7.231, 5.333], [8.075, 6.662, 12.343], [9.237, 6.753, 5.771], [3.766, 7.644, 9.59], [8.638, 3.799, 6.057], [2.546, 6.866, 8.756], [3.883, 5.871, 6.576], [1.753, 7.31, 5.859], [1.207, 8.472, 12.122], [4.728, 6.748, 10.527], [3.544, 0.561, 10.482], [9.83, 2.774, 5.556], [2.514, 5.866, 5.681], [5.71, 3.415, 8.029], [0.214, 2.857, 12.373], [1.758, 2.846, 11.906], [7.04, 8.724, 5.855], [3.98, 6.294, 11.894], [0.314, 8.753, 10.748], [8.46, 1.379, 8.037], [5.484, 3.832, 9.576], [9.738, 0.673, 11.227], [4.424, 7.41, 6.601], [7.567, 7.656, 11.209], [5.634, 8.903, 5.051], [2.677, 5.814, 12.738], [9.455, 2.233, 11.571], [9.16, 6.843, 7.394], [8.917, 5.226, 5.344], [3.104, 1.872, 9.624], [8.079, 7.248, 9.71], [3.354, 1.25, 6.533], [6.888, 8.104, 7.377], [8.151, 9.152, 11.499], [7.098, 3.296, 5.76], [4.581, 2.198, 6.021], [8.854, 0.055, 7.187], [2.556, 1.634, 12.67], [2.511, 9.407, 12.262], [1.863, 7.658, 7.478], [5.932, 7.752, 11.098], [6.531, 0.623, 16.604], [3.34, 0.304, 12.075], [8.114, 7.74, 5.108], [9.299, 1.181, 23.701], [1.466, 1.09, 18.402], [8.259, 4.647, 20.136], [6.49, 1.178, 23.752], [9.3, 4.683, 23.699], [8.148, 8.209, 20.094], [1.56, 2.93, 21.94], [4.055, 8.179, 23.702], [1.499, 6.957, 12.566], [5.29, 5.495, 16.281], [9.7, 6.206, 19.618], [10.594, 9.928, 23.328], [8.126, 3.05, 18.021], [4.052, 2.838, 19.506], [4.05, 1.186, 23.697], [5.333, 8.467, 19.384], [7.927, 1.18, 22.229], [8.1, 1.246, 20.058], [4.091, 6.429, 21.743], [2.875, 9.977, 18.066], [9.306, 8.181, 23.702], [6.975, 8.384, 16.595], [7.951, 4.705, 15.781], [4.047, 4.683, 23.703], [6.489, 4.679, 23.753], [4.085, 2.936, 21.743], [3.656, 6.913, 15.825], [5.344, 6.43, 23.328], [7.01, 7.804, 18.524], [2.678, 4.681, 22.227], [9.545, 2.996, 19.595], [6.887, 4.775, 17.485], [4.164, 6.547, 19.612], [6.81, 2.93, 21.939], [10.597, 6.43, 23.324], [0.465, 6.467, 17.94], [0.146, 8.143, 19.755], [2.803, 1.21, 20.093], [0.154, 1.129, 19.932], [9.336, 2.929, 21.745], [1.57, 8.171, 18.134], [4.036, 9.933, 19.654], [7.927, 4.68, 22.228], [6.904, 1.516, 18.448], [9.339, 9.928, 21.744], [1.24, 4.68, 23.75], [4.576, 8.416, 15.163], [9.571, 9.868, 19.633], [1.24, 1.179, 23.756], [6.496, 8.181, 23.754], [6.813, 9.929, 21.936], [5.339, 2.93, 23.326], [0.186, 2.475, 17.754], [8.049, 10.011, 18.16], [6.815, 6.431, 21.942], [5.347, 9.928, 23.327], [1.563, 9.93, 21.94], [4.09, 9.927, 21.745], [0.283, 4.536, 19.75], [9.34, 6.431, 21.742], [1.836, 7.912, 16.108], [2.682, 8.181, 22.228], [2.676, 1.18, 22.229], [2.931, 2.541, 17.876], [3.368, 4.698, 19.971], [1.566, 6.432, 21.934], [8.293, 6.283, 18.064], [10.59, 2.929, 23.328], [5.669, 3.252, 18.349], [7.931, 8.18, 22.23], [1.246, 8.178, 23.751], [2.841, 8.173, 20.079], [9.608, 3.224, 15.976], [0.328, 9.925, 17.964], [3.877, 3.824, 16.348], [6.093, 1.607, 11.936], [5.929, 6.074, 18.852], [5.244, 0.268, 14.888], [8.363, 1.163, 14.156], [7.609, 4.694, 11.729], [5.379, 8.206, 13.263], [3.29, 6.868, 17.883], [10.544, 8.808, 15.406], [8.741, 10.09, 15.461], [3.039, 5.756, 14.302], [9.792, 6.091, 16.014], [10.095, 5.477, 10.027], [7.135, 6.228, 14.379], [1.436, 4.516, 17.522], [5.282, 1.025, 19.504]]}, "run_times": ["melt and quench of 2 cells with the learned potential PET-MAD, 64 runs (162 atoms): 2,714 to 6,648 s each on 4 vCPUs (AMD EPYC, Intel Xeon).", "r²SCAN relaxation, 126 runs (162 atoms): 126 to 1,139 s each on 16 vCPUs (AMD EPYC, Intel Xeon).", "HSE06 single point, 3 runs (162 atoms): 479 to 527 s each on 16 vCPUs (AMD EPYC)."]}